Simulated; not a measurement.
{"material": "Mg on InAlP₂(001)", "family": "semiconductors under one contact", "design": {"semiconductor": "InAlP2", "face": "(001)", "contact": "Mg"}, "name": "Mg on InAlP₂(001)", "semiconductor": "InAlP2", "semiconductor_face": "(001)", "contact": "Mg", "contact_structure": "hcp", "contact_space_group": "P6_3/mmc", "spin": "none, so any magnetic order is left out", "terminating_element": null, "segregated_element": null, "method": "Periodic cells of alternating semiconductor and contact, each with two interfaces and its own orientation of the contact, which takes the strain. The learned potential PET-MAD chose each cell's endings and arrangement. Our DFT code then relaxed all but the semiconductor's middle in r²SCAN (PAW, 480 eV). A barrier joins r²SCAN's Fermi level to the bulk's HSE06 band edges through the electrostatic potential in that middle, with spin–orbit coupling in the valence edge. It and the interface energy are means of the cell's two interfaces. The interface energy is against the bulk semiconductor and the strained contact, whose strain energy is the learned potential's, at the chemical potentials given, which are in the middle of any range that is left free, and against the pure element for any added atoms. That with no reservoir has each cell at the potentials that favour it least, of those that the two crystals allow with the difference between the two mixed elements held as given. A relaxation has settled once its forces are under 0.12 eV/Å and the next step promises under 0.03 eV, or once they are under 0.35 eV/Å and two steps have gained under 0.03 eV.", "check_against_measurements": {"summary": "The calculated electron barriers were compared with 84 published values, for cleanly laid metals and a few silicides on 16 semiconductors, and their difference between two semiconductors under one contact was 0.42 eV off (root mean square), or 0.38 eV without two partly finished cases. Diamond, SiC, GaN and ZnO were then set aside, as their barriers had been 0.6 to 1.2 eV off in separate checks of changing the contact, and on the other eleven it was 0.30 eV off, against 0.58 eV for predicting none, with barriers that were 0.16 eV too low on average, and nearly 0.4 eV on ZnS, ZnTe and CdTe. The difference between two contacts on one III–V crystal was worse than predicting none, and so was that between two nitrides or other such compounds on Si or Ge. On Ge, counting a later comparison, six of the seven contacts that were calculated under 0.35 eV measure 0.49 to 0.60. The ordered alloys, InAs, GaSb, AlSb, AlP, BP, BAs, BeTe, CdSe, the polar faces of CdS, compound contacts on any of these but Si and Ge, hole barriers, interface energies and the effect of changing the face are unchecked.", "properties": {"electron barrier": {"bar": "missed, with an error in a change of 0.42 eV, against a bar of 0.40 and 1.50 for predicting no change, once two partly finished cases are counted", "least_change_taken_as_resolved": "0.45 eV"}}, "failed": {"a barrier's change between two contacts on one III–V crystal": "an error in a change of 0.22 eV, against a bar of 0.40 and 0.17 for predicting no change", "a barrier's change between two nitrides or other such compounds on Si or Ge": "an error in a change of 0.36 eV, against a bar of 0.40 and 0.26 for predicting no change"}}, "notes": ["every interface is clean and at 0 K; the search lets the outer 3 to 4 Å of each crystal mix, which for a reactive metal can take up most or all of the contact, as that may be only 11 Å thick", "the search is short and can miss the lowest arrangement, and the barriers have no image lowering or band bending", "the k-mesh is shifted to leave out the zone's centre, so states at a band's very edge aren't sampled; a negative barrier means that the Fermi level lies in the band, and its size is rough", "VASP supplied the band edges' small steps from the k-mesh to the true extrema, and the spin–orbit shift", "the two mixed elements' chemical potentials differ as the energies of formation of InP and AlP do, or as nearly as the contact allows", "InAlP₂ is an ordered crystal, which stands for the alloy with equal parts"], "caution": "Some of these results are doubtful; see the notes after them.", "electron_barrier_eV": 0.94, "hole_barrier_eV": 1.29, "hse06_band_gap_eV": 2.23, "interface_energy_J_per_m2": -0.11, "interface_energy_with_no_reservoir_J_per_m2": 0.11, "values_are": "means over the cells", "cells_without_a_result": 0, "barrier_standard_error_eV": 0.07, "barrier_standard_error_is": "from the 0.14 eV by which such a contact's cells usually scatter", "chemical_potentials_against_the_elements_eV": {"In": -0.36, "Al": -1.1, "P": -0.36, "Mg": 0.0}, "cells": [{"contact_face": "(0001)", "contact_strains_percent": [3.0, -0.9], "area_angstrom2": 80.5, "formula": "Al20In20Mg63P46", "electron_barrier_eV": 0.87, "hole_barrier_eV": 1.36, "interface_energy_J_per_m2": -0.1, "k_mesh": [6, 2, 1], "largest_force_eV_per_angstrom": 0.06, "relaxation_settled": true, "thickest_mixed_layer_angstrom": 2.8, "contact_atoms": 63, "contact_atoms_over_3.6_angstrom_from_the_semiconductors": 40, "structure_from_the_learned_potential": {"lattice_angstrom": [[4.012, 4.012, 0.0], [-12.035, 8.024, 0.0], [0.589, -1.565, 41.725]], "species": ["Mg", "Mg", "Mg", "Mg", "Mg", "Mg", "Mg", "Mg", "Mg", "P", "P", "Mg", "Mg", "Mg", "Mg", "Mg", "Mg", "Mg", "Mg", "P", "P", "P", "P", "Mg", "In", "In", "In", "In", "In", "P", "P", "P", "P", "P", "Al", "Al", "Al", "Al", "Al", "P", "P", "P", "P", "P", "In", "In", "In", "In", "In", "P", "P", "P", "P", "P", "Al", "Al", "Al", "Al", "Al", "P", "P", "P", "P", "P", "In", "In", "In", "In", "In", "P", "P", "P", "P", "P", "Al", "Al", "Al", "Al", "Al", "P", "P", "P", "P", "P", "In", "In", "In", "In", "In", "P", "P", "P", "P", "P", "Al", "Al", "Al", "Al", "Al", "P", "P", "P", "P", "P", "Mg", "Mg", "Mg", "Mg", "Mg", "Mg", "Mg", "Mg", "Mg", "Mg", "Mg", "Mg", "Mg", "Mg", "Mg", "Mg", "Mg", "Mg", "Mg", "Mg", "Mg", "Mg", "Mg", "Mg", "Mg", "Mg", "Mg", "Mg", "Mg", "Mg", "Mg", "Mg", "Mg", "Mg", "Mg", "Mg", "Mg", "Mg", "Mg", "Mg", "Mg", "Mg", "Mg", "Mg", "Mg"], "cartesian_positions_angstrom": [[-6.911, 9.362, -16.012], [-9.93, 8.544, -15.862], [-0.152, 2.931, -15.831], [0.583, 6.044, -15.805], [-2.602, 4.954, -15.712], [-5.762, 3.98, -15.652], [-4.902, 7.03, -15.601], [-7.972, 6.117, -15.545], [3.009, 3.999, -15.457], [-8.506, 9.918, -14.084], [0.914, 4.402, -13.777], [-1.725, 2.592, -13.278], [-6.182, 9.999, -13.173], [-1.155, 6.003, -13.138], [1.189, 1.732, -13.147], [-3.77, 8.29, -13.013], [-4.126, 5.014, -12.973], [-8.069, 7.761, -12.719], [3.212, 3.829, -12.149], [-5.876, 7.976, -11.518], [-5.873, 3.993, -11.462], [-2.131, 4.258, -11.368], [-10.309, 7.819, -11.387], [0.362, 4.036, -11.271], [-1.925, 1.899, -10.002], [-10.014, 10.054, -9.986], [-5.984, 6.006, -9.879], [-6.036, 9.864, -9.775], [-1.992, 6.186, -9.676], [0.022, 2.031, -8.346], [-7.995, 6.013, -8.309], [0.103, 6.043, -8.287], [-8.082, 9.989, -8.311], [-4.043, 6.053, -8.239], [4.005, 4.016, -7.037], [0.022, 4.022, -7.004], [-8.051, 8.013, -6.988], [-3.98, 4.023, -6.97], [-4.015, 8.053, -6.96], [-10.053, 8.013, -5.708], [-1.993, 8.023, -5.697], [-6.034, 8.031, -5.698], [2.02, 4.01, -5.707], [-1.976, 4.017, -5.696], [-6.018, 10.03, -4.14], [-2.006, 6.018, -4.14], [-6.018, 6.018, -4.14], [2.006, 2.006, -4.14], [-2.006, 2.006, -4.14], [-8.024, 6.018, -2.588], [0.0, 6.018, -2.588], [-4.012, 6.018, -2.588], [-8.024, 10.03, -2.588], [0.0, 2.006, -2.588], [-8.024, 8.024, -1.294], [-4.012, 4.012, -1.294], [-4.012, 8.024, -1.294], [0.0, 0.0, -1.294], [0.0, 4.012, -1.294], [-10.03, 8.024, 0.0], [-2.006, 8.024, 0.0], [-6.018, 8.024, 0.0], [2.006, 4.012, 0.0], [-2.006, 4.012, 0.0], [-6.018, 10.03, 1.552], [-2.006, 6.018, 1.552], [-6.018, 6.018, 1.552], [2.006, 2.006, 1.552], [-2.006, 2.006, 1.552], [-8.024, 6.018, 3.104], [0.0, 6.018, 3.104], [-4.012, 6.018, 3.104], [-8.024, 10.03, 3.104], [0.0, 2.006, 3.104], [-8.024, 8.024, 4.398], [-4.012, 4.012, 4.398], [-4.012, 8.024, 4.398], [0.0, 0.0, 4.398], [0.0, 4.012, 4.398], [-10.034, 8.026, 5.7], [-2.001, 8.018, 5.692], [-6.02, 8.013, 5.691], [2.005, 4.011, 5.697], [-2.001, 3.996, 5.703], [-6.04, 10.021, 7.23], [-1.994, 6.013, 7.236], [-6.015, 6.011, 7.241], [1.987, 2.012, 7.247], [-2.003, 1.993, 7.258], [-8.04, 5.992, 8.773], [-3.996, 6.009, 8.79], [-8.043, 10.026, 8.802], [0.004, 6.0, 8.817], [-0.001, 1.992, 8.843], [-8.036, 7.996, 10.049], [-4.021, 4.011, 10.083], [-4.007, 8.01, 10.094], [-8.016, 12.01, 10.128], [-0.012, 4.005, 10.131], [-6.051, 7.959, 11.379], [-6.011, 4.068, 11.422], [2.001, 4.0, 11.502], [-9.979, 7.913, 11.511], [-2.036, 4.042, 11.533], [-5.229, 9.703, 12.935], [-2.671, 6.249, 12.969], [1.638, 2.01, 13.006], [-5.915, 6.052, 13.015], [-1.564, 1.929, 13.054], [-4.065, 3.662, 13.216], [-7.957, 8.374, 13.208], [-7.824, 11.484, 13.263], [-0.192, 4.543, 13.306], [-3.286, 8.733, 15.525], [-4.189, 5.616, 15.592], [0.299, 1.312, 15.66], [-8.596, 10.047, 15.703], [-9.512, 7.005, 15.697], [-1.041, 6.453, 15.723], [-6.335, 7.856, 15.732], [-1.95, 3.45, 15.778], [1.348, 4.33, 15.812], [-7.295, 11.415, 18.248], [-8.165, 8.275, 18.258], [-1.468, 1.622, 18.324], [1.639, 2.477, 18.295], [-3.756, 3.801, 18.277], [-0.587, 4.712, 18.307], [-5.981, 6.003, 18.222], [-2.886, 6.903, 18.228], [-5.051, 9.177, 18.234], [-8.555, 10.128, 20.823], [-9.467, 6.975, 20.81], [1.214, 4.319, 20.86], [0.36, 1.204, 20.864], [-1.052, 6.517, 20.867], [-1.928, 3.414, 20.859], [-3.255, 8.721, 20.82], [-4.158, 5.607, 20.851], [-6.35, 7.839, 20.798], [-7.235, 11.438, 23.442], [-8.161, 8.342, 23.314], [-1.454, 1.615, 23.399], [1.723, 2.554, 23.418], [-3.778, 3.739, 23.462], [-0.638, 4.677, 23.432], [-6.017, 5.935, 23.412], [-2.928, 6.844, 23.487], [-5.041, 9.176, 23.365]]}, "structure_relaxed_in_r2scan": {"lattice_angstrom": [[4.012, 4.012, 0.0], [-12.035, 8.024, 0.0], [0.545, -1.545, 41.898]], "species": ["Mg", "Mg", "Mg", "Mg", "Mg", "Mg", "Mg", "Mg", "Mg", "P", "P", "Mg", "Mg", "Mg", "Mg", "Mg", "Mg", "Mg", "Mg", "P", "P", "P", "P", "Mg", "In", "In", "In", "In", "In", "P", "P", "P", "P", "P", "Al", "Al", "Al", "Al", "Al", "P", "P", "P", "P", "P", "In", "In", "In", "In", "In", "P", "P", "P", "P", "P", "Al", "Al", "Al", "Al", "Al", "P", "P", "P", "P", "P", "In", "In", "In", "In", "In", "P", "P", "P", "P", "P", "Al", "Al", "Al", "Al", "Al", "P", "P", "P", "P", "P", "In", "In", "In", "In", "In", "P", "P", "P", "P", "P", "Al", "Al", "Al", "Al", "Al", "P", "P", "P", "P", "P", "Mg", "Mg", "Mg", "Mg", "Mg", "Mg", "Mg", "Mg", "Mg", "Mg", "Mg", "Mg", "Mg", "Mg", "Mg", "Mg", "Mg", "Mg", "Mg", "Mg", "Mg", "Mg", "Mg", "Mg", "Mg", "Mg", "Mg", "Mg", "Mg", "Mg", "Mg", "Mg", "Mg", "Mg", "Mg", "Mg", "Mg", "Mg", "Mg", "Mg", "Mg", "Mg", "Mg", "Mg", "Mg"], "cartesian_positions_angstrom": [[-6.904, 9.404, -16.043], [-9.925, 8.548, -15.885], [-0.139, 2.927, -15.801], [0.628, 6.031, -15.798], [-2.578, 4.941, -15.713], [-5.745, 3.971, -15.655], [-4.897, 7.025, -15.581], [-7.963, 6.124, -15.483], [3.016, 4.042, -15.377], [-8.512, 9.877, -14.098], [0.889, 4.394, -13.803], [-1.712, 2.554, -13.256], [-6.18, 9.973, -13.167], [-1.171, 5.99, -13.142], [1.188, 1.747, -13.115], [-3.781, 8.235, -12.96], [-4.104, 4.981, -12.974], [-8.072, 7.744, -12.665], [3.226, 3.838, -12.099], [-5.883, 7.979, -11.475], [-5.85, 3.993, -11.449], [-2.107, 4.258, -11.372], [-10.311, 7.791, -11.383], [0.382, 4.032, -11.283], [-1.968, 1.919, -10.01], [-10.027, 10.028, -10.01], [-5.977, 5.997, -9.877], [-6.038, 9.86, -9.756], [-1.994, 6.176, -9.683], [0.006, 2.031, -8.354], [-7.99, 6.014, -8.295], [0.084, 6.05, -8.262], [-8.099, 9.991, -8.307], [-4.039, 6.053, -8.231], [3.994, 4.021, -7.047], [0.016, 4.016, -7.01], [-8.056, 8.018, -6.988], [-3.987, 4.021, -6.964], [-4.017, 8.053, -6.957], [-10.062, 8.016, -5.704], [-1.998, 8.028, -5.685], [-6.039, 8.032, -5.691], [2.014, 4.012, -5.701], [-1.98, 4.016, -5.688], [-6.018, 10.03, -4.14], [-2.006, 6.018, -4.14], [-6.018, 6.018, -4.14], [2.006, 2.006, -4.14], [-2.006, 2.006, -4.14], [-8.024, 6.018, -2.588], [0.0, 6.018, -2.588], [-4.012, 6.018, -2.588], [-8.024, 10.03, -2.588], [0.0, 2.006, -2.588], [-8.024, 8.024, -1.294], [-4.012, 4.012, -1.294], [-4.012, 8.024, -1.294], [0.0, 0.0, -1.294], [0.0, 4.012, -1.294], [-10.03, 8.024, 0.0], [-2.006, 8.024, 0.0], [-6.018, 8.024, 0.0], [2.006, 4.012, 0.0], [-2.006, 4.012, 0.0], [-6.018, 10.03, 1.552], [-2.006, 6.018, 1.552], [-6.018, 6.018, 1.552], [2.006, 2.006, 1.552], [-2.006, 2.006, 1.552], [-8.024, 6.018, 3.104], [0.0, 6.018, 3.104], [-4.012, 6.018, 3.104], [-8.024, 10.03, 3.104], [0.0, 2.006, 3.104], [-8.024, 8.024, 4.398], [-4.012, 4.012, 4.398], [-4.012, 8.024, 4.398], [0.0, 0.0, 4.398], [0.0, 4.012, 4.398], [-10.034, 8.025, 5.69], [-2.002, 8.016, 5.686], [-6.019, 8.014, 5.684], [2.006, 4.009, 5.69], [-2.002, 3.999, 5.695], [-6.031, 10.02, 7.223], [-1.99, 6.011, 7.233], [-6.01, 6.008, 7.234], [1.993, 2.008, 7.24], [-1.992, 1.992, 7.25], [-8.033, 5.994, 8.751], [-3.994, 6.009, 8.771], [-8.036, 10.02, 8.779], [0.014, 5.994, 8.79], [0.006, 1.993, 8.823], [-8.023, 7.994, 10.02], [-4.013, 4.002, 10.043], [-4.005, 8.014, 10.064], [-8.009, 12.006, 10.087], [-0.003, 4.005, 10.1], [-6.043, 7.973, 11.344], [-6.004, 4.064, 11.357], [2.011, 4.006, 11.452], [-9.979, 7.908, 11.462], [-2.023, 4.04, 11.486], [-5.234, 9.695, 12.942], [-2.678, 6.262, 12.924], [1.625, 2.019, 12.95], [-5.925, 6.039, 12.957], [-1.561, 1.923, 13.027], [-4.057, 3.668, 13.176], [-7.965, 8.358, 13.18], [-7.802, 11.483, 13.249], [-0.226, 4.571, 13.317], [-3.294, 8.756, 15.492], [-4.19, 5.633, 15.55], [0.29, 1.33, 15.624], [-8.603, 10.051, 15.693], [-9.525, 7.005, 15.696], [-1.035, 6.467, 15.702], [-6.328, 7.87, 15.698], [-1.943, 3.449, 15.764], [1.35, 4.33, 15.804], [-7.307, 11.427, 18.27], [-8.173, 8.288, 18.246], [-1.473, 1.622, 18.335], [1.635, 2.481, 18.323], [-3.766, 3.819, 18.281], [-0.589, 4.721, 18.32], [-5.975, 6.002, 18.214], [-2.876, 6.909, 18.239], [-5.044, 9.186, 18.239], [-8.566, 10.127, 20.876], [-9.491, 6.967, 20.867], [1.204, 4.311, 20.94], [0.338, 1.204, 20.921], [-1.053, 6.522, 20.917], [-1.938, 3.412, 20.937], [-3.261, 8.731, 20.88], [-4.169, 5.611, 20.885], [-6.357, 7.842, 20.824], [-7.249, 11.422, 23.599], [-8.173, 8.326, 23.389], [-1.453, 1.614, 23.51], [1.71, 2.538, 23.563], [-3.777, 3.761, 23.582], [-0.617, 4.694, 23.538], [-6.024, 5.952, 23.503], [-2.935, 6.872, 23.595], [-5.045, 9.197, 23.471]]}}, {"contact_face": "(10-10)", "contact_strains_percent": [5.5, -6.9], "area_angstrom2": 64.4, "formula": "Al16In16Mg36P38", "electron_barrier_eV": 1.08, "hole_barrier_eV": 1.15, "interface_energy_J_per_m2": -0.2, "k_mesh": [6, 2, 1], "largest_force_eV_per_angstrom": 0.051, "relaxation_settled": true, "thickest_mixed_layer_angstrom": 2.0, "contact_atoms": 36, "contact_atoms_over_3.6_angstrom_from_the_semiconductors": 14, "structure_from_the_learned_potential": {"lattice_angstrom": [[4.012, 4.012, 0.0], [-8.024, 8.024, 0.0], [1.744, 0.339, 37.538]], "species": ["Mg", "Mg", "Mg", "Mg", "P", "P", "Mg", "Mg", "Mg", "Mg", "Mg", "Mg", "P", "P", "P", "In", "In", "In", "In", "P", "P", "P", "P", "Al", "Al", "Al", "Al", "P", "P", "P", "P", "In", "In", "In", "In", "P", "P", "P", "P", "Al", "Al", "Al", "Al", "P", "P", "P", "P", "In", "In", "In", "In", "P", "P", "P", "P", "Al", "Al", "Al", "Al", "P", "P", "P", "P", "In", "In", "In", "In", "P", "P", "P", "P", "Al", "Al", "Al", "Al", "P", "P", "P", "P", "Mg", "Mg", "Mg", "Mg", "Mg", "Mg", "P", "Mg", "Mg", "Mg", "Mg", "Mg", "Mg", "Mg", "Mg", "Mg", "Mg", "Mg", "Mg", "Mg", "Mg", "Mg", "Mg", "Mg", "Mg", "Mg", "Mg"], "cartesian_positions_angstrom": [[-2.942, 6.252, -15.211], [3.359, 4.64, -15.424], [0.198, 5.43, -15.279], [-5.759, 7.457, -14.494], [-4.085, 10.257, -14.152], [-1.221, 7.205, -13.682], [1.449, 2.805, -13.644], [-1.625, 3.046, -13.687], [-4.223, 5.244, -12.544], [-3.271, 8.393, -12.518], [-7.932, 8.223, -12.448], [-0.156, 5.367, -12.173], [-5.597, 7.74, -11.545], [1.89, 4.075, -11.341], [-2.237, 4.209, -11.366], [-1.963, 9.635, -9.857], [-5.942, 9.919, -9.927], [-2.089, 6.469, -9.796], [-1.999, 2.166, -9.766], [-3.976, 10.021, -8.326], [0.062, 1.998, -8.336], [-0.036, 6.054, -8.285], [-4.039, 6.017, -8.241], [-4.015, 12.034, -7.021], [-4.044, 8.04, -6.975], [0.021, 4.018, -7.019], [-3.987, 4.018, -6.952], [-2.013, 8.024, -5.695], [-6.043, 8.03, -5.694], [2.014, 4.012, -5.713], [-1.971, 4.004, -5.696], [-2.006, 6.018, -4.14], [-2.006, 10.03, -4.14], [2.006, 2.006, -4.14], [2.006, 6.018, -4.14], [0.0, 6.018, -2.588], [-4.012, 6.018, -2.588], [-4.012, 10.03, -2.588], [0.0, 2.006, -2.588], [0.0, 8.024, -1.294], [-4.012, 8.024, -1.294], [0.0, 0.0, -1.294], [0.0, 4.012, -1.294], [-2.006, 8.024, 0.0], [-6.018, 8.024, 0.0], [2.006, 4.012, 0.0], [-2.006, 4.012, 0.0], [-2.006, 6.018, 1.552], [-2.006, 10.03, 1.552], [2.006, 2.006, 1.552], [2.006, 6.018, 1.552], [0.0, 6.018, 3.104], [-4.012, 6.018, 3.104], [-4.012, 10.03, 3.104], [0.0, 2.006, 3.104], [0.0, 8.024, 4.398], [-4.012, 8.024, 4.398], [0.0, 0.0, 4.398], [0.0, 4.012, 4.398], [-2.004, 8.025, 5.692], [-6.014, 8.031, 5.694], [2.006, 4.008, 5.704], [-2.008, 3.982, 5.692], [-2.01, 6.0, 7.211], [-6.025, 6.026, 7.237], [2.011, 2.006, 7.264], [2.002, 6.004, 7.277], [-4.003, 6.016, 8.78], [-3.991, 10.032, 8.813], [-0.042, 5.982, 8.801], [0.006, 1.987, 8.817], [-0.025, 8.014, 10.045], [-4.004, 8.014, 10.084], [0.018, 3.98, 10.135], [3.998, 4.007, 10.15], [-2.072, 3.834, 11.4], [-2.017, 8.081, 11.494], [-5.951, 8.043, 11.432], [2.005, 4.013, 11.468], [-1.545, 5.881, 12.561], [-2.696, 10.2, 12.803], [-1.765, 1.916, 13.04], [1.815, 1.995, 12.89], [-4.074, 4.397, 13.226], [-4.104, 7.742, 13.714], [0.066, 6.144, 14.525], [-4.5, 10.79, 15.28], [0.381, 3.657, 15.08], [-2.444, 5.524, 15.507], [-5.586, 5.931, 15.675], [-0.356, 7.285, 16.776], [-1.677, 1.899, 16.206], [-3.584, 8.02, 16.898], [-6.611, 8.912, 16.131], [-1.266, 4.394, 18.014], [1.791, 3.485, 17.869], [-4.353, 5.54, 18.594], [-7.258, 6.688, 18.234], [-2.003, 7.138, 19.528], [-3.01, 2.283, 19.374], [-5.001, 8.425, 19.631], [-0.014, 1.467, 19.142], [-3.312, 4.761, 21.46], [-0.344, 3.968, 20.867], [-6.41, 5.793, 21.007], [-5.345, 11.224, 20.735]]}, "structure_relaxed_in_r2scan": {"lattice_angstrom": [[4.012, 4.012, 0.0], [-8.024, 8.024, 0.0], [1.55, 0.378, 37.568]], "species": ["Mg", "Mg", "Mg", "Mg", "P", "P", "Mg", "Mg", "Mg", "Mg", "Mg", "Mg", "P", "P", "P", "In", "In", "In", "In", "P", "P", "P", "P", "Al", "Al", "Al", "Al", "P", "P", "P", "P", "In", "In", "In", "In", "P", "P", "P", "P", "Al", "Al", "Al", "Al", "P", "P", "P", "P", "In", "In", "In", "In", "P", "P", "P", "P", "Al", "Al", "Al", "Al", "P", "P", "P", "P", "In", "In", "In", "In", "P", "P", "P", "P", "Al", "Al", "Al", "Al", "P", "P", "P", "P", "Mg", "Mg", "Mg", "Mg", "Mg", "Mg", "P", "Mg", "Mg", "Mg", "Mg", "Mg", "Mg", "Mg", "Mg", "Mg", "Mg", "Mg", "Mg", "Mg", "Mg", "Mg", "Mg", "Mg", "Mg", "Mg", "Mg"], "cartesian_positions_angstrom": [[-2.945, 6.254, -15.146], [3.414, 4.63, -15.422], [0.198, 5.375, -15.266], [-5.766, 7.433, -14.539], [-4.083, 10.251, -14.143], [-1.169, 7.139, -13.642], [1.441, 2.819, -13.637], [-1.703, 3.105, -13.708], [-4.268, 5.224, -12.548], [-3.324, 8.309, -12.582], [-7.922, 8.181, -12.428], [-0.145, 5.267, -12.19], [-5.618, 7.806, -11.484], [1.909, 4.066, -11.305], [-2.263, 4.221, -11.35], [-1.975, 9.647, -9.887], [-5.972, 9.919, -9.889], [-2.086, 6.475, -9.812], [-2.016, 2.17, -9.777], [-3.978, 10.021, -8.317], [0.031, 2.007, -8.312], [-0.046, 6.062, -8.278], [-4.048, 6.028, -8.249], [-4.017, 12.032, -7.019], [-4.049, 8.039, -6.98], [0.012, 4.024, -7.015], [-3.991, 4.028, -6.957], [-2.017, 8.027, -5.692], [-6.044, 8.032, -5.687], [2.009, 4.013, -5.708], [-1.98, 4.009, -5.689], [-2.006, 6.018, -4.14], [-2.006, 10.03, -4.14], [2.006, 2.006, -4.14], [2.006, 6.018, -4.14], [0.0, 6.018, -2.588], [-4.012, 6.018, -2.588], [-4.012, 10.03, -2.588], [0.0, 2.006, -2.588], [0.0, 8.024, -1.294], [-4.012, 8.024, -1.294], [0.0, 0.0, -1.294], [0.0, 4.012, -1.294], [-2.006, 8.024, 0.0], [-6.018, 8.024, 0.0], [2.006, 4.012, 0.0], [-2.006, 4.012, 0.0], [-2.006, 6.018, 1.552], [-2.006, 10.03, 1.552], [2.006, 2.006, 1.552], [2.006, 6.018, 1.552], [0.0, 6.018, 3.104], [-4.012, 6.018, 3.104], [-4.012, 10.03, 3.104], [0.0, 2.006, 3.104], [0.0, 8.024, 4.398], [-4.012, 8.024, 4.398], [0.0, 0.0, 4.398], [0.0, 4.012, 4.398], [-2.005, 8.03, 5.688], [-6.016, 8.035, 5.69], [2.007, 4.012, 5.701], [-2.008, 3.992, 5.689], [-2.003, 6.007, 7.214], [-6.021, 6.03, 7.237], [2.017, 2.006, 7.264], [2.01, 6.012, 7.272], [-4.0, 6.032, 8.772], [-3.986, 10.035, 8.809], [-0.033, 6.001, 8.791], [0.012, 2.001, 8.807], [-0.012, 8.031, 10.028], [-4.004, 8.02, 10.082], [0.033, 4.001, 10.121], [4.003, 4.018, 10.134], [-2.063, 3.865, 11.366], [-2.001, 8.092, 11.489], [-5.954, 8.057, 11.419], [2.016, 4.036, 11.441], [-1.525, 5.897, 12.562], [-2.692, 10.207, 12.807], [-1.75, 1.954, 12.997], [1.832, 2.024, 12.878], [-4.04, 4.409, 13.216], [-4.119, 7.752, 13.746], [0.097, 6.159, 14.501], [-4.472, 10.785, 15.279], [0.382, 3.668, 15.06], [-2.395, 5.48, 15.477], [-5.562, 5.937, 15.712], [-0.338, 7.264, 16.759], [-1.682, 1.927, 16.162], [-3.517, 7.973, 16.941], [-6.581, 8.917, 16.212], [-1.256, 4.386, 17.946], [1.778, 3.542, 17.871], [-4.392, 5.498, 18.638], [-7.309, 6.654, 18.306], [-2.017, 7.077, 19.586], [-3.01, 2.28, 19.335], [-5.03, 8.35, 19.697], [-0.009, 1.452, 19.104], [-3.396, 4.692, 21.552], [-0.466, 3.989, 20.852], [-6.445, 5.723, 21.081], [-5.374, 11.202, 20.722]]}}, {"contact_face": "(0001)", "contact_strains_percent": [5.7, -5.2], "area_angstrom2": 96.6, "formula": "Al24In24Mg74P55", "electron_barrier_eV": 1.01, "hole_barrier_eV": 1.22, "interface_energy_J_per_m2": -0.08, "rough_electron_barriers_at_the_semiconductors_upper_and_lower_faces_from_the_field_in_its_middle_eV": [0.9, 1.12], "k_mesh": [4, 2, 1], "largest_force_eV_per_angstrom": 0.068, "relaxation_settled": true, "thickest_mixed_layer_angstrom": 1.3, "contact_atoms": 74, "contact_atoms_over_3.6_angstrom_from_the_semiconductors": 49, "structure_from_the_learned_potential": {"lattice_angstrom": [[8.024, 0.0, 0.0], [0.0, 12.035, 0.0], [0.184, 3.194, 41.574]], "species": ["Mg", "Mg", "Mg", "Mg", "Mg", "Mg", "Mg", "Mg", "Mg", "Mg", "Mg", "P", "Mg", "Mg", "Mg", "Mg", "Mg", "Mg", "Mg", "Mg", "Mg", "P", "P", "P", "P", "P", "In", "In", "In", "In", "In", "In", "P", "P", "P", "P", "P", "P", "Al", "Al", "Al", "Al", "Al", "Al", "P", "P", "P", "P", "P", "P", "In", "In", "In", "In", "In", "In", "P", "P", "P", "P", "P", "P", "Al", "Al", "Al", "Al", "Al", "Al", "P", "P", "P", "P", "P", "P", "In", "In", "In", "In", "In", "In", "P", "P", "P", "P", "P", "P", "Al", "Al", "Al", "Al", "Al", "Al", "P", "P", "P", "P", "P", "P", "In", "In", "In", "In", "In", "In", "P", "P", "P", "P", "P", "P", "Al", "Al", "Al", "Al", "Al", "Al", "P", "P", "P", "P", "P", "P", "Mg", "Mg", "Mg", "Mg", "Mg", "Mg", "Mg", "Mg", "Mg", "Mg", "P", "Mg", "Mg", "Mg", "Mg", "Mg", "Mg", "Mg", "Mg", "Mg", "Mg", "Mg", "Mg", "Mg", "Mg", "Mg", "Mg", "Mg", "Mg", "Mg", "Mg", "Mg", "Mg", "Mg", "Mg", "Mg", "Mg", "Mg", "Mg", "Mg", "Mg", "Mg", "Mg", "Mg", "Mg", "Mg", "Mg", "Mg", "Mg", "Mg", "Mg", "Mg", "Mg", "Mg", "Mg"], "cartesian_positions_angstrom": [[3.038, 3.237, -15.744], [1.42, 8.524, -15.587], [5.238, 0.992, -15.572], [2.23, 12.03, -15.576], [3.639, 6.479, -15.554], [7.418, 10.833, -15.526], [0.104, 2.208, -15.435], [6.515, 7.612, -15.374], [5.856, 4.366, -15.33], [0.734, 5.344, -15.284], [4.316, 9.859, -15.282], [4.599, 2.646, -13.68], [1.744, 10.099, -13.098], [2.051, 2.328, -13.051], [6.42, 9.859, -12.919], [3.521, 4.88, -12.936], [7.817, 0.487, -12.902], [4.101, 7.871, -12.881], [4.174, 0.14, -12.799], [0.17, 7.05, -12.659], [7.054, 3.731, -12.465], [1.97, 0.157, -11.509], [1.512, 4.223, -11.45], [2.083, 8.129, -11.414], [6.124, 7.83, -11.389], [6.069, 11.914, -11.272], [6.033, 5.562, -10.0], [6.038, 2.229, -9.964], [2.022, 10.139, -9.811], [1.923, 2.185, -9.797], [6.069, 9.853, -9.747], [1.99, 6.127, -9.741], [4.025, 2.054, -8.368], [4.08, 5.997, -8.341], [7.946, 6.014, -8.291], [7.959, 2.022, -8.26], [4.028, 10.034, -8.269], [0.044, 10.032, -8.232], [4.03, 0.041, -7.027], [4.007, 4.021, -7.001], [4.022, 8.004, -7.006], [-0.002, 4.028, -6.969], [8.022, 8.006, -6.976], [8.022, 0.019, -6.972], [6.012, 0.009, -5.696], [6.007, 4.015, -5.691], [6.015, 8.029, -5.694], [2.027, 0.008, -5.711], [2.013, 4.01, -5.694], [2.019, 8.002, -5.705], [6.018, 10.03, -4.14], [6.018, 2.006, -4.14], [6.018, 6.018, -4.14], [2.006, 10.03, -4.14], [2.006, 2.006, -4.14], [2.006, 6.018, -4.14], [0.0, 10.03, -2.588], [0.0, 2.006, -2.588], [0.0, 6.018, -2.588], [4.012, 10.03, -2.588], [4.012, 2.006, -2.588], [4.012, 6.018, -2.588], [0.0, 0.0, -1.294], [0.0, 4.012, -1.294], [0.0, 8.024, -1.294], [4.012, 12.035, -1.294], [4.012, 4.012, -1.294], [4.012, 8.024, -1.294], [6.018, 0.0, 0.0], [6.018, 4.012, 0.0], [6.018, 8.024, 0.0], [2.006, 0.0, 0.0], [2.006, 4.012, 0.0], [2.006, 8.024, 0.0], [6.018, 10.03, 1.552], [6.018, 2.006, 1.552], [6.018, 6.018, 1.552], [2.006, 10.03, 1.552], [2.006, 2.006, 1.552], [2.006, 6.018, 1.552], [0.0, 10.03, 3.104], [0.0, 2.006, 3.104], [0.0, 6.018, 3.104], [4.012, 10.03, 3.104], [4.012, 2.006, 3.104], [4.012, 6.018, 3.104], [0.0, 0.0, 4.398], [0.0, 4.012, 4.398], [0.0, 8.024, 4.398], [4.012, 12.035, 4.398], [4.012, 4.012, 4.398], [4.012, 8.024, 4.398], [6.015, -0.024, 5.689], [6.014, 4.023, 5.698], [6.014, 8.013, 5.698], [2.008, -0.029, 5.684], [2.01, 4.03, 5.694], [2.01, 8.023, 5.699], [2.013, 1.995, 7.19], [6.0, 1.995, 7.21], [6.0, 10.011, 7.255], [1.997, 10.019, 7.264], [2.017, 6.032, 7.265], [6.006, 6.023, 7.269], [0.005, 1.985, 8.712], [3.997, 1.977, 8.763], [0.004, 6.039, 8.822], [8.005, 9.998, 8.82], [4.002, 10.014, 8.838], [4.011, 6.018, 8.864], [0.034, 3.971, 10.006], [8.006, 0.015, 10.037], [4.02, 3.95, 10.095], [3.993, 0.008, 10.114], [-0.001, 8.021, 10.155], [3.997, 8.033, 10.165], [6.062, 3.895, 11.343], [2.006, 3.897, 11.401], [1.953, 12.019, 11.402], [6.026, 0.112, 11.403], [5.993, 8.074, 11.581], [2.011, 8.014, 11.591], [5.772, 5.792, 12.866], [2.224, 5.811, 12.978], [2.471, 1.896, 12.948], [5.485, 2.052, 12.995], [5.691, 10.323, 13.021], [0.028, 3.571, 13.044], [2.238, 10.191, 13.066], [8.0, 0.24, 13.161], [7.984, 8.216, 13.28], [4.059, 7.999, 13.444], [7.942, 5.819, 14.224], [7.908, 10.436, 15.54], [3.648, 2.881, 15.558], [0.624, 1.849, 15.648], [4.149, 6.078, 15.695], [2.784, 11.751, 15.696], [5.776, 0.637, 15.737], [6.472, 4.037, 15.798], [4.896, 9.555, 15.841], [2.032, 8.339, 15.847], [6.976, 7.316, 16.038], [1.399, 4.95, 16.032], [4.791, 11.275, 18.363], [1.931, 10.143, 18.31], [7.019, 9.124, 18.393], [5.513, 2.416, 18.334], [2.613, 1.414, 18.28], [7.752, 0.256, 18.253], [6.229, 5.693, 18.442], [3.341, 4.6, 18.346], [0.355, 3.504, 18.411], [4.099, 7.912, 18.317], [1.128, 6.839, 18.433], [6.773, 10.82, 20.94], [3.876, 9.717, 20.902], [0.963, 8.632, 20.931], [7.485, 1.993, 20.941], [4.554, 0.943, 20.947], [1.666, 11.881, 20.892], [0.223, 5.32, 20.985], [5.329, 4.189, 20.963], [2.373, 3.111, 20.907], [6.086, 7.533, 20.949], [3.163, 6.424, 20.889], [4.778, 11.243, 23.546], [1.889, 10.061, 23.481], [7.002, 9.056, 23.58], [5.498, 2.388, 23.537], [2.561, 1.352, 23.497], [7.716, 0.219, 23.505], [6.265, 5.791, 23.555], [3.344, 4.625, 23.412], [0.386, 3.566, 23.513], [4.132, 7.968, 23.429], [1.172, 6.874, 23.511]]}, "structure_relaxed_in_r2scan": {"lattice_angstrom": [[8.024, 0.0, 0.0], [0.0, 12.035, 0.0], [0.091, 3.251, 41.61]], "species": ["Mg", "Mg", "Mg", "Mg", "Mg", "Mg", "Mg", "Mg", "Mg", "Mg", "Mg", "P", "Mg", "Mg", "Mg", "Mg", "Mg", "Mg", "Mg", "Mg", "Mg", "P", "P", "P", "P", "P", "In", "In", "In", "In", "In", "In", "P", "P", "P", "P", "P", "P", "Al", "Al", "Al", "Al", "Al", "Al", "P", "P", "P", "P", "P", "P", "In", "In", "In", "In", "In", "In", "P", "P", "P", "P", "P", "P", "Al", "Al", "Al", "Al", "Al", "Al", "P", "P", "P", "P", "P", "P", "In", "In", "In", "In", "In", "In", "P", "P", "P", "P", "P", "P", "Al", "Al", "Al", "Al", "Al", "Al", "P", "P", "P", "P", "P", "P", "In", "In", "In", "In", "In", "In", "P", "P", "P", "P", "P", "P", "Al", "Al", "Al", "Al", "Al", "Al", "P", "P", "P", "P", "P", "P", "Mg", "Mg", "Mg", "Mg", "Mg", "Mg", "Mg", "Mg", "Mg", "Mg", "P", "Mg", "Mg", "Mg", "Mg", "Mg", "Mg", "Mg", "Mg", "Mg", "Mg", "Mg", "Mg", "Mg", "Mg", "Mg", "Mg", "Mg", "Mg", "Mg", "Mg", "Mg", "Mg", "Mg", "Mg", "Mg", "Mg", "Mg", "Mg", "Mg", "Mg", "Mg", "Mg", "Mg", "Mg", "Mg", "Mg", "Mg", "Mg", "Mg", "Mg", "Mg", "Mg", "Mg", "Mg"], "cartesian_positions_angstrom": [[3.039, 3.235, -15.726], [1.414, 8.463, -15.572], [5.277, 0.99, -15.551], [2.244, 12.063, -15.562], [3.631, 6.452, -15.535], [7.44, 10.803, -15.523], [0.112, 2.221, -15.433], [6.506, 7.584, -15.354], [5.86, 4.338, -15.304], [0.748, 5.303, -15.235], [4.296, 9.86, -15.267], [4.598, 2.643, -13.667], [1.736, 10.094, -13.091], [2.036, 2.326, -13.061], [6.387, 9.878, -12.916], [3.6, 4.864, -12.855], [7.791, 0.498, -12.89], [4.091, 7.869, -12.854], [4.146, 0.136, -12.787], [0.165, 7.08, -12.657], [7.086, 3.739, -12.472], [1.945, 0.149, -11.507], [1.536, 4.21, -11.435], [2.072, 8.131, -11.396], [6.131, 7.864, -11.385], [6.037, 11.911, -11.259], [5.99, 5.557, -10.068], [6.058, 2.218, -10.002], [2.014, 10.138, -9.81], [1.951, 2.184, -9.794], [6.067, 9.863, -9.752], [1.964, 6.119, -9.738], [4.05, 2.048, -8.367], [4.068, 5.994, -8.348], [7.908, 6.003, -8.313], [7.97, 2.019, -8.27], [4.023, 10.033, -8.274], [0.039, 10.03, -8.23], [4.031, 0.039, -7.028], [4.003, 4.016, -7.007], [4.014, 7.998, -7.012], [-0.004, 4.023, -6.982], [8.01, 7.991, -6.989], [8.022, 0.021, -6.977], [6.014, 0.008, -5.69], [6.006, 4.015, -5.687], [6.007, 8.028, -5.69], [2.025, 0.009, -5.703], [2.006, 4.013, -5.69], [2.007, 8.005, -5.7], [6.018, 10.03, -4.14], [6.018, 2.006, -4.14], [6.018, 6.018, -4.14], [2.006, 10.03, -4.14], [2.006, 2.006, -4.14], [2.006, 6.018, -4.14], [0.0, 10.03, -2.588], [0.0, 2.006, -2.588], [0.0, 6.018, -2.588], [4.012, 10.03, -2.588], [4.012, 2.006, -2.588], [4.012, 6.018, -2.588], [0.0, 0.0, -1.294], [0.0, 4.012, -1.294], [0.0, 8.024, -1.294], [4.012, 12.035, -1.294], [4.012, 4.012, -1.294], [4.012, 8.024, -1.294], [6.018, 0.0, 0.0], [6.018, 4.012, 0.0], [6.018, 8.024, 0.0], [2.006, 0.0, 0.0], [2.006, 4.012, 0.0], [2.006, 8.024, 0.0], [6.018, 10.03, 1.552], [6.018, 2.006, 1.552], [6.018, 6.018, 1.552], [2.006, 10.03, 1.552], [2.006, 2.006, 1.552], [2.006, 6.018, 1.552], [0.0, 10.03, 3.104], [0.0, 2.006, 3.104], [0.0, 6.018, 3.104], [4.012, 10.03, 3.104], [4.012, 2.006, 3.104], [4.012, 6.018, 3.104], [0.0, 0.0, 4.398], [0.0, 4.012, 4.398], [0.0, 8.024, 4.398], [4.012, 12.035, 4.398], [4.012, 4.012, 4.398], [4.012, 8.024, 4.398], [6.016, -0.023, 5.694], [6.014, 4.023, 5.7], [6.014, 8.015, 5.7], [2.007, -0.027, 5.689], [2.009, 4.028, 5.696], [2.01, 8.024, 5.702], [2.017, 1.994, 7.2], [6.004, 1.996, 7.217], [6.009, 10.01, 7.258], [2.006, 10.018, 7.268], [2.025, 6.028, 7.264], [6.007, 6.022, 7.268], [0.008, 1.986, 8.716], [4.001, 1.978, 8.762], [0.007, 6.031, 8.806], [8.014, 9.999, 8.815], [4.012, 10.025, 8.83], [4.015, 6.013, 8.853], [0.029, 3.978, 10.006], [8.01, 0.01, 10.034], [4.016, 3.948, 10.093], [4.001, 0.011, 10.116], [0.007, 8.009, 10.136], [4.005, 8.037, 10.138], [6.057, 3.898, 11.34], [2.001, 3.908, 11.392], [1.964, 12.024, 11.396], [6.035, 0.11, 11.408], [6.0, 8.068, 11.558], [2.028, 8.023, 11.572], [5.786, 5.796, 12.864], [2.224, 5.821, 12.973], [2.471, 1.909, 12.955], [5.476, 2.058, 13.006], [5.746, 10.3, 13.028], [0.028, 3.56, 13.045], [2.221, 10.192, 13.075], [8.005, 0.26, 13.158], [7.997, 8.208, 13.286], [4.066, 8.007, 13.472], [7.952, 5.808, 14.213], [7.935, 10.415, 15.53], [3.654, 2.901, 15.549], [0.646, 1.854, 15.66], [4.156, 6.048, 15.684], [2.782, 11.769, 15.698], [5.775, 0.632, 15.742], [6.475, 4.05, 15.791], [4.894, 9.568, 15.846], [2.024, 8.278, 15.843], [6.934, 7.299, 16.027], [1.403, 4.952, 16.035], [4.809, 11.276, 18.378], [1.946, 10.126, 18.319], [7.027, 9.133, 18.394], [5.51, 2.404, 18.346], [2.612, 1.411, 18.29], [7.756, 0.248, 18.249], [6.214, 5.688, 18.468], [3.331, 4.591, 18.326], [0.347, 3.509, 18.42], [4.119, 7.916, 18.285], [1.114, 6.842, 18.465], [6.742, 10.827, 20.969], [3.85, 9.726, 20.913], [0.943, 8.659, 20.943], [7.453, 1.992, 20.947], [4.524, 0.956, 20.962], [1.64, 11.882, 20.901], [0.207, 5.343, 21.007], [5.311, 4.201, 20.993], [2.351, 3.118, 20.93], [6.071, 7.538, 20.981], [3.155, 6.428, 20.901], [4.794, 11.25, 23.565], [1.903, 10.084, 23.504], [7.026, 9.06, 23.632], [5.501, 2.4, 23.567], [2.558, 1.365, 23.544], [7.716, 0.226, 23.53], [6.284, 5.815, 23.59], [3.358, 4.643, 23.433], [0.378, 3.58, 23.54], [4.153, 7.974, 23.46], [1.18, 6.884, 23.551]]}}, {"contact_face": "(0001)", "contact_strains_percent": [7.0, 3.0], "area_angstrom2": 48.3, "formula": "Al12In12Mg30P27", "electron_barrier_eV": 0.81, "hole_barrier_eV": 1.42, "interface_energy_J_per_m2": -0.05, "k_mesh": [6, 4, 1], "largest_force_eV_per_angstrom": 0.029, "relaxation_settled": true, "thickest_mixed_layer_angstrom": 0.0, "contact_atoms": 30, "contact_atoms_over_3.6_angstrom_from_the_semiconductors": 20, "structure_from_the_learned_potential": {"lattice_angstrom": [[4.012, 4.012, 0.0], [-8.024, 4.012, 0.0], [-0.724, -0.755, 38.78]], "species": ["Mg", "Mg", "Mg", "Mg", "Mg", "Mg", "Mg", "Mg", "Mg", "Mg", "P", "P", "P", "In", "In", "In", "P", "P", "P", "Al", "Al", "Al", "P", "P", "P", "In", "In", "In", "P", "P", "P", "Al", "Al", "Al", "P", "P", "P", "In", "In", "In", "P", "P", "P", "Al", "Al", "Al", "P", "P", "P", "In", "In", "In", "P", "P", "P", "Al", "Al", "Al", "P", "P", "P", "Mg", "Mg", "Mg", "Mg", "Mg", "Mg", "Mg", "Mg", "Mg", "Mg", "Mg", "Mg", "Mg", "Mg", "Mg", "Mg", "Mg", "Mg", "Mg", "Mg"], "cartesian_positions_angstrom": [[1.8, 3.565, -15.687], [-3.832, 5.145, -15.633], [-6.978, 4.321, -15.629], [-0.545, 5.911, -15.559], [-1.38, 2.682, -15.443], [-5.512, 6.034, -13.187], [-2.427, 6.058, -13.163], [0.066, 4.168, -13.026], [-3.862, 3.453, -12.944], [-0.207, 0.775, -12.872], [-6.04, 4.047, -11.534], [-1.935, 4.033, -11.46], [1.976, 3.975, -11.41], [-2.006, 2.025, -9.866], [-2.009, 6.027, -9.849], [-6.011, 6.006, -9.8], [-4.007, 2.025, -8.305], [-0.013, 2.002, -8.29], [-3.997, 6.022, -8.282], [0.003, 4.022, -7.002], [-4.0, 4.016, -6.985], [-4.014, 8.03, -6.982], [-6.012, 4.012, -5.702], [2.003, 4.012, -5.702], [-1.995, 4.012, -5.701], [-2.006, 6.018, -4.14], [-6.018, 6.018, -4.14], [-2.006, 2.006, -4.14], [0.0, 6.018, -2.588], [-4.012, 6.018, -2.588], [0.0, 2.006, -2.588], [-4.012, 4.012, -1.294], [0.0, 0.0, -1.294], [0.0, 4.012, -1.294], [-6.018, 4.012, 0.0], [2.006, 4.012, 0.0], [-2.006, 4.012, 0.0], [-2.006, 6.018, 1.552], [-6.018, 6.018, 1.552], [-2.006, 2.006, 1.552], [0.0, 6.018, 3.104], [-4.012, 6.018, 3.104], [0.0, 2.006, 3.104], [-4.012, 4.012, 4.398], [0.0, 0.0, 4.398], [0.0, 4.012, 4.398], [-6.017, 4.005, 5.696], [2.006, 4.017, 5.697], [-2.006, 3.995, 5.697], [2.003, 2.009, 7.234], [-2.008, 6.003, 7.234], [-2.015, 2.0, 7.267], [-4.012, 6.0, 8.79], [0.011, 2.005, 8.805], [-0.022, 5.998, 8.817], [-8.004, 3.997, 10.069], [-4.022, 4.002, 10.092], [-0.011, 3.998, 10.134], [2.052, 4.024, 11.417], [-2.039, 3.937, 11.455], [-6.035, 4.008, 11.524], [1.288, 2.199, 12.911], [-1.441, 5.835, 12.965], [-2.138, 1.936, 13.034], [-4.055, 4.411, 13.201], [-3.996, 7.526, 13.228], [-0.674, 3.36, 15.478], [-3.898, 2.525, 15.576], [-6.325, 4.955, 15.669], [-3.128, 5.82, 15.659], [2.451, 4.196, 15.717], [-4.495, 4.367, 18.144], [-1.267, 5.188, 18.113], [1.065, 2.786, 18.145], [-3.728, 7.588, 18.173], [-2.105, 2.022, 18.148], [-3.109, 5.758, 20.664], [-3.926, 2.528, 20.696], [2.486, 4.206, 20.671], [-6.329, 4.984, 20.636], [-0.763, 3.365, 20.663]]}, "structure_relaxed_in_r2scan": {"lattice_angstrom": [[4.012, 4.012, 0.0], [-8.024, 4.012, 0.0], [-0.689, -0.764, 38.727]], "species": ["Mg", "Mg", "Mg", "Mg", "Mg", "Mg", "Mg", "Mg", "Mg", "Mg", "P", "P", "P", "In", "In", "In", "P", "P", "P", "Al", "Al", "Al", "P", "P", "P", "In", "In", "In", "P", "P", "P", "Al", "Al", "Al", "P", "P", "P", "In", "In", "In", "P", "P", "P", "Al", "Al", "Al", "P", "P", "P", "In", "In", "In", "P", "P", "P", "Al", "Al", "Al", "P", "P", "P", "Mg", "Mg", "Mg", "Mg", "Mg", "Mg", "Mg", "Mg", "Mg", "Mg", "Mg", "Mg", "Mg", "Mg", "Mg", "Mg", "Mg", "Mg", "Mg", "Mg"], "cartesian_positions_angstrom": [[1.829, 3.6, -15.665], [-3.83, 5.143, -15.644], [-6.974, 4.332, -15.638], [-0.526, 5.914, -15.557], [-1.36, 2.701, -15.45], [-5.546, 6.01, -13.191], [-2.431, 6.069, -13.166], [0.048, 4.145, -13.019], [-3.857, 3.451, -12.943], [-0.217, 0.741, -12.914], [-6.044, 4.036, -11.535], [-1.944, 4.04, -11.453], [1.976, 3.973, -11.422], [-2.002, 2.018, -9.878], [-2.013, 6.027, -9.846], [-6.012, 6.004, -9.816], [-4.004, 2.021, -8.305], [-0.011, 2.001, -8.291], [-4.005, 6.021, -8.277], [0.002, 4.019, -7.005], [-4.002, 4.011, -6.988], [-4.016, 8.029, -6.985], [-6.015, 4.012, -5.696], [2.001, 4.013, -5.694], [-1.997, 4.012, -5.695], [-2.006, 6.018, -4.14], [-6.018, 6.018, -4.14], [-2.006, 2.006, -4.14], [0.0, 6.018, -2.588], [-4.012, 6.018, -2.588], [0.0, 2.006, -2.588], [-4.012, 4.012, -1.294], [0.0, 0.0, -1.294], [0.0, 4.012, -1.294], [-6.018, 4.012, 0.0], [2.006, 4.012, 0.0], [-2.006, 4.012, 0.0], [-2.006, 6.018, 1.552], [-6.018, 6.018, 1.552], [-2.006, 2.006, 1.552], [0.0, 6.018, 3.104], [-4.012, 6.018, 3.104], [0.0, 2.006, 3.104], [-4.012, 4.012, 4.398], [0.0, 0.0, 4.398], [0.0, 4.012, 4.398], [-6.019, 4.009, 5.693], [2.003, 4.021, 5.693], [-2.007, 3.998, 5.694], [1.997, 2.012, 7.238], [-2.008, 6.006, 7.24], [-2.015, 2.003, 7.271], [-4.02, 6.016, 8.785], [0.007, 2.011, 8.806], [-0.024, 6.006, 8.816], [-8.019, 4.006, 10.072], [-4.028, 4.018, 10.079], [-0.014, 4.005, 10.135], [2.04, 4.038, 11.423], [-2.053, 3.962, 11.433], [-6.042, 4.028, 11.52], [1.319, 2.236, 12.987], [-1.449, 5.835, 12.98], [-2.111, 1.974, 13.029], [-4.084, 4.422, 13.229], [-3.975, 7.556, 13.255], [-0.678, 3.324, 15.502], [-3.904, 2.492, 15.596], [-6.321, 4.926, 15.683], [-3.108, 5.809, 15.679], [2.423, 4.158, 15.704], [-4.463, 4.361, 18.138], [-1.229, 5.186, 18.116], [1.067, 2.77, 18.149], [-3.714, 7.597, 18.16], [-2.076, 2.009, 18.135], [-3.097, 5.734, 20.637], [-3.917, 2.509, 20.649], [2.508, 4.201, 20.63], [-6.306, 4.981, 20.618], [-0.749, 3.337, 20.642]]}}], "notes_on_the_results": {"notes": ["in cells 1, 2, 3 and 4 the two interfaces together are rich in the semiconductor's anions, as the search could choose among a face's endings and add atoms; a real contact with fewer to draw on could have another barrier", "in 2 of its 4 cells the two crystals have mixed, so the interface isn't abrupt: the barrier there is that of the mixed layer found, and not of the contact's own crystal and face, and the interface energy includes the heat of that reaction, as far as this thin cell and short search let it go", "the search could add or remove atoms at the chemical potentials given, as if from a reservoir, and the interface energy includes what that gained; had the two crystals been their only source, with pure elements left over or the alloy's proportions shifted, the same cells would give 0.11 J/m², or less if those elements reacted in turn", "along (001) this ordered alloy is a stack of pure planes, and the search tried only three of each face's four endings, so which parent compound's layer meets the contact, and a surplus of up to a plane, may come from that limit or from only a slight preference"]}, "run_times": ["structure search with the learned potential PET-MAD, 4 runs (81 to 177 atoms): 461 to 1,022 s each on 16 vCPUs (AMD EPYC).", "r²SCAN relaxation in our DFT code, 4 runs (81 to 177 atoms): 53 to 168 s each on 16 vCPUs (AMD EPYC).", "r²SCAN single point in our DFT code (149 atoms): 895 s on 16 vCPUs (AMD EPYC).", "r²SCAN single point in our DFT code, 3 runs (81 to 177 atoms): 54 to 144 s each on 16 vCPUs (AMD EPYC, Intel Xeon)."]}